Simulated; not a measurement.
{"formula": "C4H14Cl4HgN2", "space_group": "P2_1/c", "property": "orbital make-up of the electronic states", "method": {"name": "r²SCAN+rVV10, with Löwdin's projections of the states", "program": "our DFT code", "known_error": "In our tests on 61 crystals, our DFT code and VASP agreed within 0.05 eV on a centre and 1 point on a share nine times in ten, but another choice of orbitals often changes a share by 10 to 60% of itself, and typically moves a centre by 0.1 eV, or by 0.3 for an early metal's d and 0.7 for a metal's p."}, "notes": ["Our DFT code projects the states on free atoms' orbitals, made orthogonal by Löwdin's method, and our own script averages over energy, so counts and shares are approximate.", "A shell's centre is the mean energy of the middle 80% of its filled states, over all its element's atoms, and its marks are the means around their 10% and 90% points. Its count includes its share of the bonds, so a formally empty shell has one too.", "What a shell has below the lowest energy that is counted, as in the 2s bands of N, O and F, is left out, so its count can be short.", "Energies are from the valence-band top, and states are counted down to −12 eV, or −17 for Hg 5d. A shell may have gaps between its marks, so its centre is a mean and needn't be a level. Weight in a distant band can pull a mark far out, and the centre too.", "The shares of the highest filled and the lowest empty state are means over any states that are degenerate with them. Those within 0.3 eV can differ, since a flatter band nearby can outweigh that state.", "These states are calculated without spin–orbit coupling, which would split Hg 5d.", "The remaining notes are on the crystal's structure and ground state.", "The gap in r²SCAN+rVV10 is typically 20 to 30% too narrow, by our tests."], "caution": "Some of these results are doubtful; see the notes after them.", "structure": {"cell": {"a": 9.042, "b": 7.656, "c": 7.957, "beta": 103.21}, "sites": [["N", "4e", 0.2199, 0.0356, 0.5626], ["H", "4e", 0.1494, 0.045, 0.6469], ["H", "4e", 0.1601, 0.5249, 0.9519], ["H", "4e", 0.2445, 0.163, 0.5352], ["H", "4e", 0.3176, 0.6957, 0.1699], ["H", "4e", 0.4006, 0.6428, 0.8958], ["H", "4e", 0.4141, 0.5044, 0.2605], ["H", "4e", 0.4498, 0.181, 0.4242], ["Hg", "2a", 0, 0, 0], ["C", "4e", 0.3586, 0.5683, 0.1401], ["C", "4e", 0.4633, 0.5858, 0.0174], ["Cl", "4e", 0.0389, 0.7346, 0.7711], ["Cl", "4e", 0.2789, 0.0521, 0.0587]], "relaxed_in": "r²SCAN+rVV10", "starting_structure": "a measured one from the Crystallography Open Database"}, "values": {"filled_shells": {"N 2p": {"electrons_per_atom": 3.9, "centre_eV": -7.85, "lower_mark_eV": -9.5, "upper_mark_eV": -4.6}, "H 1s": {"electrons_per_atom": 0.6, "centre_eV": -5.92, "lower_mark_eV": -9.7, "upper_mark_eV": -2.8}, "Hg 5d": {"electrons_per_atom": 10.0, "centre_eV": -5.41, "lower_mark_eV": -5.9, "upper_mark_eV": -3.6}, "C 2p": {"electrons_per_atom": 3.0, "centre_eV": -4.89, "lower_mark_eV": -8.7, "upper_mark_eV": -2.7}, "Cl 3p": {"electrons_per_atom": 5.6, "centre_eV": -1.64, "lower_mark_eV": -3.7, "upper_mark_eV": -0.8}}, "shares_within_0.3_eV_of_the_valence_band_top_percent": {"Cl 3p": 81, "Hg 5d": 17, "the rest": 1}, "shares_within_0.3_eV_of_the_conduction_band_bottom_percent": {"Cl 3p": 35, "Hg 5d": 3, "C 2p": 1, "H 1s": 1, "the rest": 60}, "shares_of_the_highest_filled_state_percent": {"Cl 3p": 81, "Hg 5d": 18, "the rest": 1}, "shares_of_the_lowest_empty_state_percent": {"Cl 3p": 35, "Hg 5d": 3, "C 2p": 2, "H 1s": 1, "the rest": 59}}, "ground_state": {"method": "r²SCAN+rVV10", "program": "our DFT code", "energy_above_hull_meV_per_atom": 45, "magnetic_order": "none"}, "notes_on_the_results": {"notes": ["The rest of the states lies in shells that aren't named, such as most elements' outer s, or in no orbital, as between the atoms. At the conduction-band bottom it is so large that the named shells are a poor description. Most metals' empty p shells aren't projected on, so their neighbours' counts and shares take in part of that weight."]}, "run_times": {"this_property": ["Our DFT code, r²SCAN+rVV10 single point with density of states (50 atoms, 48 k-points, 392-point k-mesh for the density of states): 75 s on 16 vCPUs (AMD EPYC)."]}}